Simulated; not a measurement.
{"formula": "Ag6ZnAl", "space_group": "P4/mmm", "property": "plasma frequency and Fermi velocity", "method": {"name": "r²SCAN", "program": "The DFT code and BoltzTraP2 26.3.1", "known_error": "In our tests on 28 metals, its plasma frequencies missed the measured ones by 13% in the median and were mostly too high, most of all in the magnets Fe and FeSn, at 1.7 and 2.6 times the measured."}, "notes": ["BoltzTraP2 interpolated the bands from 936 irreducible k-points. The sums over the Fermi surface are at 300 K, without spin–orbit coupling. The plasma frequency is Drude's, unscreened. All electrons are taken to have one mean free path λ, which isn't calculated. Correlations that make electrons heavier are left out."], "caution": "The crystal's structure or ground state is in some doubt; see the notes after the results.", "structure": {"cell": {"a": 4.05, "c": 8.089}, "sites": [["Ag", "1a", 0, 0, 0], ["Ag", "1b", 0, 0, 0.5], ["Ag", "4i", 0, 0.5, 0.2499], ["Zn", "1c", 0.5, 0.5, 0], ["Al", "1d", 0.5, 0.5, 0.5]], "relaxed_in": "r²SCAN", "starting_structure": "a calculated one from the Alexandria database"}, "values": {"plasma_frequency_eV": 7.98, "rms_fermi_velocity_1e5_m_per_s": 12.1, "resistivity_times_mean_free_path_1e-16_ohm_m2": 9.55, "lowest_plasma_frequency_eV": 7.88, "highest_plasma_frequency_eV": 8.04, "resistivity_times_mean_free_path_along_best_axis_1e-16_ohm_m2": 9.33, "resistivity_times_mean_free_path_along_worst_axis_1e-16_ohm_m2": 10.0}, "ground_state": {"method": "r²SCAN", "program": "dft", "energy_above_hull_meV_per_atom": 40, "magnetic_order": "none"}, "notes_on_the_results": {"notes": ["The plasma frequency is 8.04 eV in the ab plane and 7.88 along c, with a root mean square of 7.98. On their own k-mesh, these sums have 0.28 states per eV and atom at the Fermi level.", "The resistivity times λ is 9.33 × 10⁻¹⁶ Ω m² in the ab plane and 10.0 along c, with a harmonic mean of 9.55.", "The remaining notes are on the crystal's structure and ground state.", "Another structure of this formula, one from OQMD in space group P-6m2, lies 8 meV per atom below the crystal."]}, "run_times": {"this_property": ["r²SCAN single point with band energies, 2 runs (8 atoms, 384 k-points): 17 s (bands at 65 k-points) and 17 s (bands at 160 k-points) on 4 vCPUs (AMD EPYC).", "r²SCAN single point with band energies, 5 runs (8 atoms, 384 k-points): from 10 s (bands at 369 k-points) to 37 s (bands at 320 k-points) on 16 vCPUs, summing to 92 s.", "BoltzTraP2, band interpolation and Boltzmann transport, 4 runs (8 atoms, 5 bands): from 13 s (369 irreducible k-points) to 15 s (936 irreducible k-points) on 4 vCPUs (AMD EPYC), summing to 57 s.", "Together these used 31 vCPU-minutes."]}}